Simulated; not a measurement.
{"property": "adsorption energy", "adsorbate": "aniline", "adsorbate_name": "aniline", "adsorbate_formula": "C6H7N", "surface": "bare Rh(111)", "series": ["Adsorption of ammonia and the primary amines, RNH2, on bare Rh(111), changing the group R", "Adsorption of substituted benzenes on bare Rh(111), changing the substituent", "Adsorption of aniline on the close-packed faces of bare metals, changing the metal"], "definition": "The energy of the slab with one adsorbate, less those of the relaxed clean slab and the free adsorbate, so that a negative one means binding. It has no zero-point, thermal or spin–orbit term.", "method": "Plane-wave PAW DFT, with a dipole correction and Gaussian smearing of 0.2 eV, extrapolated to none. r²SCAN+rVV10 relaxed the slabs at a cutoff of 570 eV with a shifted 2×2 mesh, and their energies are single points with a Γ-centred 3×3 mesh. rev-vdW-DF2 and vdW-DF2 each relaxed the lowest structure and its references again, with no search of its own (so a looser form may be lower in it) and with the slab scaled to its own lattice, at 510 eV (570 for vdW-DF2). The free adsorbate is in a box, at Γ with 0.01 eV of smearing, relaxed from a conformer that the learned potential OrbMol chose. The DFT code's cutoffs are the middle of a smooth edge, and its single points have its search for lower electronic states. The slab's runs have no spin, though r²SCAN+rVV10 would lower the clean one's free energy at this smearing by 0.10 eV by making it magnetic, which is probably an artefact.", "slab": "The slab was cut from the bulk crystal, with 4 atomic layers. The lowest 2 are held at the bulk's places. Its cell has 64 Rh, and one adsorbate on one side, which is 1.01 per nm².", "search": "The learned potential PET-MAD with D3 and another learned potential proposed poses from 240 starts and 64 further moves. DFT took a few steps in 10 trials, and went on to relax 2. The search was for the whole molecule, and didn't look for its reactions, whose products may lie much lower. Starts were put in contact, so a barrier may lie between the gas and a structure here.", "known_errors": "Against 16 measured energies of NH₃ and small organic molecules on Cu, Ag, Au and Pt, r²SCAN+rVV10 failed our check. It missed them by 0.22 eV on average (31% of their mean), always binding too strongly, and changes between like cases by 0.22 eV (42%). The other methods' errors in the energies were 11% in rev-vdW-DF2, 34% in vdW-DF2 and 55% in RPBE (4 cases). Against the RPA on its own structures, on Cu, Ru, Mo and TiN, r²SCAN+rVV10 bound molecules more strongly by 0.42 eV on average (44%, in 38 cases), and atoms and radicals by 0.45 eV (12%, in 17). rev-vdW-DF2 did so by 21% and 13%. In 70 random cases, two searches that were at least as thorough as this one differed by over 0.05 eV in five (by up to 1.2 eV, or about 50%), and in a sixth only one of them found a minimum with the molecule whole. So a lower structure is missed in a few per cent or more. In 25 cases, 1.3 to 2 times the area moved the energy by 0.02 eV on average (1%), and 0.19 at most. On ten metallic faces two more held layers moved CO's and O's energies by 0.06 eV on average (2%), and by 0.13 at most.", "adsorption_energy_eV": {"r²SCAN+rVV10": -3.31, "rev-vdW-DF2": -2.9, "vdW-DF2": -1.01}, "agreement": "The 3 functionals agree on the sign. They span 2.30 eV, or 69% of r²SCAN+rVV10's value.", "log10_of_the_desorption_rate_per_s": {"about": "Only an estimate, which takes the binding energy for the barrier. Its prefactor of 1e16 per second is assumed, and could be off by two or three powers of ten. Each 0.1 eV of error in the energy is about another, and r²SCAN+rVV10 mostly binds too strongly, so the true rate is probably higher, and may lie outside the range. A reaction may come first.", "150 °C": {"r²SCAN+rVV10": -23, "range_over_the_functionals": [-23, 4]}, "300 °C": {"r²SCAN+rVV10": -13, "range_over_the_functionals": [-13, 7]}}, "in_r²SCAN+rVV10": {"geometry": {"about": "A bond here is a distance within 0.4 Å of the sum of two covalent radii, or 0.3 Å with H.", "binding": "6 of its C are each bonded to 1 Rh of the surface; its N is bonded to 1 Rh of the surface.", "bonds_to_the_surface": {"adsorbate C (which had bonds to 2 C and 1 H) to surface Rh": {"ang": [2.12, 2.13, 2.17, 2.17, 2.2], "bond_index_ICOBI": [0.49, 0.38, 0.36, 0.37, 0.45]}, "adsorbate C (which had bonds to 2 C and 1 N) to surface Rh": {"ang": [2.19], "bond_index_ICOBI": [0.32]}, "adsorbate N (which had bonds to 1 C and 2 H) to surface Rh": {"ang": [2.17], "bond_index_ICOBI": [0.31]}}, "height_of_its_lowest_C_over_the_outermost_Rh_ang": 2.03, "its_most_changed_bonds_free_and_adsorbed_ang": {"C–C": [[1.386, 1.465], [1.386, 1.46], [1.39, 1.456], [1.399, 1.458]], "C–N": [[1.39, 1.438]]}, "largest_move_in_the_slab_but_for_H_ang": {"Rh": 0.16}, "shortest_distance_to_its_periodic_images_ang": 5.35}, "parts_of_the_energy_eV": {"straining_the_slab": 0.32, "straining_the_adsorbate": 1.42, "between_its_periodic_images_without_the_slab": 0.01, "joining_the_two_in_those_shapes": -5.06}, "rVV10's_term_within_the_whole_eV": -0.85, "bader_charges_e": {"net_on_the_adsorbate's_atoms": -0.12, "at_its_closest_bonds_before_and_after": {"adsorbate C (which had bonds to 2 C and 1 N)": [0.42, 0.27], "adsorbate C (which had bonds to 2 C and 1 H)": [-0.02, -0.06], "adsorbate N (which had bonds to 1 C and 2 H)": [-1.15, -1.07], "surface Rh": [-0.06, 0.05]}}, "dipole_of_the_free_adsorbate_debye": 1.7, "work_function_clean_and_covered_eV": [5.23, 3.7], "d_band_centre_of_the_clean_site_from_the_fermi_level_eV": {"Rh": -1.91}, "other_relaxed_structures": [{"binding": "6 of its C are each bonded to 1 Rh of the surface.", "closest_bonds": ["adsorbate C (which had bonds to 2 C and 1 H) to surface Rh, 2.15 Å", "adsorbate C (which had bonds to 2 C and 1 H) to surface Rh, 2.16 Å"], "energy_from_the_same_zero_eV": -3.04}], "structure": {"about": "In Å, from the slab's nearest atom, with z along the outward normal.", "cell_ang": [[10.714, 0.0, 0.0], [-5.357, 9.279, 0.0], [0.0, 0.0, 27.0]], "adsorbate": ["N -0.74 2.40 2.10", "C 0.57 1.82 1.98", "C 1.75 2.63 2.07", "C 3.08 2.01 2.07", "C 3.12 0.55 2.12", "C 1.93 -0.23 2.09", "C 0.60 0.36 2.00", "H -1.38 1.83 2.65", "H -0.74 3.36 2.42", "H 1.67 3.66 2.41", "H 3.87 2.54 2.61", "H 4.04 0.09 2.46", "H 1.98 -1.26 2.43", "H -0.19 -0.13 2.57"], "nearest_atoms_of_the_slab": ["Rh 0.00 0.00 0.00", "Rh 1.29 2.41 0.00", "Rh -1.38 2.38 0.02", "Rh 2.71 -0.04 0.07", "Rh 3.97 2.35 0.08", "Rh 1.32 -2.33 -0.09", "Rh 5.38 0.02 -0.08", "Rh 2.67 4.72 -0.09", "Rh -0.03 4.73 -0.11", "Rh 4.02 -2.31 -0.08", "Rh -2.71 4.68 -0.08", "Rh -2.70 0.02 -0.07", "Rh -1.36 -2.28 -0.08", "Rh 5.33 4.66 -0.07", "Rh -4.05 2.35 -0.06"]}}, "as_the_other_functionals_relaxed_it": {"rev-vdW-DF2": {"lattice_longer_by_percent": 0.6, "bond_from_its_C_to_Rh_ang": 2.14}, "vdW-DF2": {"lattice_longer_by_percent": 4.3, "binding": "Its N is bonded to 1 Rh of the surface; 3 of its C are each bonded to 1 Rh of the surface.", "bond_from_its_N_to_Rh_ang": 2.33}}, "orbital_levels_from_the_vacuum_eV": {"about": "An empty level within 1.2 eV of the vacuum is left out.", "r²SCAN+rVV10": {"free_adsorbate": {"highest_filled": -5.13}}}, "runs_below": "They are those on the slab with its adsorbate, and any that ran out of memory. The references' had like inputs, and are left out with their warnings. The first steps were stopped after six on purpose, which the DFT code can call a failure.", "run_times": ["relaxations with a learned potential, and not DFT (78 atoms): 27 s on one shared H100.", "search for poses with the learned potential PET-MAD-S 1.6.0 and D3 (78 atoms): 690 s on 16 vCPUs (Intel Xeon).", "r²SCAN+rVV10 first steps from several poses in the DFT code, 3 runs (78 atoms): 331 to 1,552 s each on 8 vCPUs (AMD EPYC, Intel Xeon).", "r²SCAN+rVV10 relaxation, 2 runs (78 atoms): 282 to 413 s each on 8 vCPUs (Intel Xeon).", "r²SCAN+rVV10 single point, 2 runs (78 atoms): 599 to 870 s each on 8 vCPUs (AMD EPYC, Intel Xeon).", "rev-vdW-DF2 relaxation (78 atoms): 87 s on 8 vCPUs (AMD EPYC).", "rev-vdW-DF2 single point (78 atoms): 104 s on 8 vCPUs (AMD EPYC).", "vdW-DF2 relaxation (78 atoms): 516 s on 8 vCPUs (AMD EPYC).", "vdW-DF2 single point (78 atoms): 280 s on 8 vCPUs (Intel Xeon)."]}